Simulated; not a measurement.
{"formula": "Y2MgZn4Ga3", "space_group": "P-4m2", "property": "optical response and colour of a metal", "method": {"name": "r²SCAN", "program": "dft", "known_error": "In our tests on 21 metals, its reflectance near 633 nm missed the measured one by 4 percentage points in the median, but by 19 to 28 in copper, TiN and AuAl₂, and in an earlier test by 38 in VN."}, "notes": ["The spectrum is that of independent particles, without local fields or spin–orbit coupling. The free electrons' damping isn't calculated, but taken as 0.1 eV. The transitions between bands are smeared by 0.1 eV, and their lifetimes, which would smooth peaks and dips, are left out.", "A reflectance is a flat surface's at normal incidence, and the colour is that of its mirror reflection in daylight. They and ε are means over polarisations. The film is free-standing and has that mean ε, and the sunlight is AM1.5G. The sphere is far smaller than the wavelength, and a value for a range is a mean over photon energy. The dip is the lowest clear local minimum from 390 to 750 nm, and its place is only rough.", "The lowest plasmon is taken as the first energy at which ε₁ rises through zero with an ε₂ under 2, or under 5 if that zero is sharp. The strongest peak of energy loss can lie far higher. Over 8 eV ε₁ often grazes zero, so the plasmon can be many eV wide, and another zero could have counted. Its energy hasn't been tested against measurement."], "structure": {"cell": {"a": 4.115, "c": 10.928}, "sites": [["Y", "2g", 0, 0.5, 0.2614], ["Mg", "1a", 0, 0, 0], ["Zn", "1c", 0.5, 0.5, 0.5], ["Zn", "1d", 0, 0, 0.5], ["Zn", "2g", 0, 0.5, 0.8544], ["Ga", "1b", 0.5, 0.5, 0], ["Ga", "2g", 0, 0.5, 0.6358]], "relaxed_in": "r²SCAN", "starting_structure": "a calculated one from the Alexandria database"}, "values": {"unscreened_plasma_energy_of_free_electrons_eV": 4.72, "least_unscreened_plasma_energy_over_polarisations_eV": 4.07, "polarisation_of_plasmon_and_onset": "across c", "lowest_plasmon_eV": 13.57, "interband_onset_eV": null, "reflectance_percent": {"450 nm": 53, "550 nm": 54, "633 nm": 54, "650 nm": 55}, "permittivity_at_633_nm": {"ε1": 0.63, "ε2": 22}, "dip_in_reflectance": {"wavelength_nm": 440, "reflectance_percent": 53}, "interband_ε2": {"0.5 eV": 61, "0.75 eV": 33, "1 eV": 25, "1.25 eV": 21, "1.5 eV": 25, "2 eV": 21, "3 eV": 18, "5 eV": 7.2}, "colour_CIELAB": {"L*": 78, "a*": 0, "b*": 1, "C*": 1}, "sunlight_absorbed_by_an_opaque_piece_percent": 41, "daylight_through_a_10_nm_film_percent": 22, "width_of_hyperbolic_range_eV": 0.0, "absorption_of_a_small_sphere_in_water_um2_per_um3": {"400 to 700 nm": 13, "700 to 1350 nm": 5.8}, "mean_interband_ε2_from_800_to_2500_nm": 29}, "ground_state": {"method": "r²SCAN", "program": "dft", "energy_above_hull_meV_per_atom": 37, "magnetic_order": "none"}, "notes_on_the_results": {"notes": ["The free electrons' plasma energy is 4.72 eV (5.0 across c and 4.1 along c). The plasmon is given for light polarised across c, where the crystal conducts best. That polarisation's ε₁ first rises through zero at 1.26 eV, but with an ε₂ of 23 that is too damped to count as a plasmon. The lowest zero that is sharp, or has little loss, is the plasmon at 13.57 eV.", "For light polarised across c, the ε₂ of the transitions between bands is already over 1 at 0.3 eV, the lowest energy that is looked at, so no onset is given. A clear window, in which it stays under 1 just above the plasmon, is looked for only where the plasmon lies under 5 eV.", "At 633 nm, by axis, ε is 1.8 + 21i across c and −1.8 + 22i along c. Depending on the polarisation, it reflects 53% across c and 57% along c, a contrast of 4 points.", "The absorption of a small sphere of it in water has no strong, clear peak between 0.5 and 5 eV, but rises to 63 μm² per μm³ by 5 eV. The sphere's plasmon needs ε₁ near −3.5 and a small ε₂.", "From 1.68 eV to 2.67 eV, ε₁ is negative for one polarisation and positive for another, and that is the widest of several such stretches. But to count as hyperbolic it has to be larger in size than ε₂ in both, and no such range is 0.05 eV wide. Within that stretch it comes nearest at 1.80 eV, where ε is 2.3 + 20i across c and −2.3 + 24i along c."]}, "run_times": {"this_property": ["r²SCAN single point with independent-particle optics (10 atoms, 324 k-points, 162-point k-mesh for the optics, 126 bands, k·p interpolation between the k-points): 99 s on 4 vCPUs (AMD EPYC)."]}}